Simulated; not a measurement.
{"formula": "Ca2SiB2O7", "space_group": "P-42_1m", "property": "point defect", "of": {"defect": "Li on Ca's site"}, "method": {"name": "HSE06 supercell at one k-point, with the atoms held where r²SCAN left them after a search in PBEsol, and corrected for its size", "program": "VASP 6.6.1, with our DFT code for the band gap and the permittivities, and pydefect 0.10.1 for the correction", "known_error": "Only two deep acceptors' levels were checked, which were 0.06 and 0.13 eV deeper than measured; it binds localised holes less deeply than our study in r²SCAN, by up to 2 eV in the widest gaps."}, "notes": ["Charges from +3 to −1 were calculated, in a supercell of 96 atoms whose images lie 10.0 Å apart. There, at one mean-value k-point, away from Γ, VASP relaxed 15 defect structures with PBEsol, and then, with r²SCAN, the best at each charge that the defect held. A relaxation stops, often at its first step in the second functional, once it is predicted to gain under 4 meV more in the first or 8 meV in the second, and that gain is counted. One that runs out of steps may have up to 50 meV left. The size correction (after Kumagai and Oba) uses a static permittivity of 7.6 to 9.4 by axis.", "Only the nearest neighbours are listed, so longer bonds may be left out.", "The remaining notes are on the crystal's structure and ground state.", "The gap in r²SCAN is typically 20 to 30% too narrow, by our tests."], "caution": "Some of these results are doubtful; see the notes after them.", "values": {"host_band_gap_eV": 7.72, "stable_charges": [0, -1], "further_charges_may_be_stable": true, "transition_levels": [{"charges": "0/-1", "above_valence_band_eV": 1.17, "below_conduction_band_eV": 6.55}]}, "structure": {"cell": {"a": 7.103, "c": 4.806}, "sites": [["Ca", "4e", 0.1604, 0.6604, 0.4895], ["Si", "2a", 0, 0, 0], ["B", "4e", 0.3671, 0.8671, 0.0381], ["O", "2c", 0, 0.5, 0.8413], ["O", "4e", 0.3559, 0.8559, 0.7513], ["O", "8f", 0.0788, 0.1763, 0.813]], "relaxed_in": "r²SCAN", "starting_structure": "a measured one from the Crystallography Open Database"}, "ground_state": {"method": "r²SCAN", "program": "our DFT code", "energy_above_hull_meV_per_atom": 0, "magnetic_order": "none"}, "notes_on_the_results": {"notes": ["VASP then ran HSE06 on two of the defect's structures and on the perfect cell, with the atoms held. Those are the states that were stable in r²SCAN or might become so, and the hybrid hasn't tested any other charge. The valence-band top is the perfect cell's highest level, moved by r²SCAN's step from its k-point to the true top, and the gap of 7.7 eV is HSE06's by our DFT code.", "As the Fermi level rises through the gap, the defect's charge goes from 0 to −1. (0/−1) lies 1.17 eV above the valence-band top and 6.55 eV below the conduction-band bottom. No positive state was found to be stable in the gap (but no starting structure put a second hole into the first one's distortion).", "Counting from the valence-band top, the study from r²SCAN's energies, in the same gap, has (0/−1) at 2.01 eV. That study's energy at a charge of 0 isn't plain r²SCAN's, whose self-interaction tends to spread a carrier. The trapped hole's energy is taken from its orbital, as calculated in the same structure without that carrier.", "At a charge of −1, it has 6 O at 2.00 to 2.62 Å, where Ca had 8 O at 2.33 to 2.58 Å (of which 2 O are now 2.85 Å away), and lies 0.3 Å off the site. At a charge of 0, with one unpaired electron and 77% of the atoms' spin on one O, it has 6 O at 1.93 to 2.76 Å, where Ca had 8 O at 2.33 to 2.58 Å (of which 2 O are now 2.72 to 3.11 Å away), and lies 0.5 Å off the site.", "With self-interaction taken out, the study in r²SCAN traps a hole 2.01 eV from the valence-band top, at a charge of 0. Methods can differ by half an eV or more on such a carrier, even on one structure.", "HSE06 often makes so wide a gap too narrow, by a few tenths of an eV or, in the widest, by over 2 eV, so levels may lie further from one edge or both than is given, and one just inside the true gap may be missed."]}, "run_times": {"this_property": ["Our DFT code, r²SCAN single point (24 atoms, 48 k-points): 16 s on 4 vCPUs (Intel Xeon).", "Our DFT code, HSE06 single point with band energies (24 atoms, 36 k-points, bands at 1 k-point): 24 s on 16 vCPUs (AMD EPYC).", "Our DFT code, r²SCAN single point with band energies (24 atoms, 108 k-points, bands at 4 k-points): 21 s on 4 vCPUs (Intel Xeon).", "Our DFT code, r²SCAN DFPT Γ-point phonons, permittivity and Born charges with their ground state (24 atoms, 48 k-points, further k-points of its own for the field's response): 52 s on 16 vCPUs (AMD EPYC).", "pydefect, finite-size charge corrections, 23 runs: 1 to 4 s each on 4 vCPUs, summing to 42 s.", "Its runs, timed or not, include those on the perfect crystal, and the semilocal search for the defect's structures."]}}